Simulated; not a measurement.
{"film": "amorphous In–Zn oxide (In:Zn = 1:2)", "defect": "one added H", "method": "Plane-wave PAW DFT in VASP 6.6.1, with the potentials In_d, Ga_d_GW, Zn, O and H, at 450 eV, in a periodic amorphous cell of about 72 metal atoms, made self-consistent at the one k-point (¼, ¼, ¼). Each run begins with a rough one in PBEsol, which in a charged cell gives a BRMIX warning, as it starts from neutral atoms. Every run is a single point at a structure that r²SCAN relaxed in our DFT code, in a cell that a learned potential had quenched. A defect's structure is a minimum from a search about one site. It needn't be the lowest there, nor its charge the stable one. The cell has one defect for about 100 O, and a uniform background cancels any charge. Its O are matched to the perfect film's by the least movement, which also names any vacant site, and a distance from the defect is from the nearest of that site and its H. r²SCAN and LAK are meta-GGAs, and HSE06 is a screened hybrid. A quadrupole coupling, as NMR sees it, is C_Q = eQV_zz/h, where V_zz is the largest principal value in size of the electric field gradient at the nucleus, with the atoms at rest and no spin. η is that tensor's asymmetry, from 0 to 1, and near 1 the sign of C_Q means little. Q is 2.85783 for ²H, −25.58 for ¹⁷O, 772 for ¹¹⁵In, 107 for ⁷¹Ga and 122 for ⁶⁷Zn, in mb (Pyykkö, Mol. Phys. 116, 1328, 2018), the last good to 8%. The cores are frozen, so their polarisation is left out. The atoms described are any H, any hydroxyl's O, the nearest metal to any H on metal and, where electrons are trapped, the nearby metal or pair of metals whose spheres gain most s electrons in r²SCAN. Beside an H, those must also match the metals that hold the electrons in our DFT code. If that leaves no O or no metal, the most changed one is added, which is that within 4 Å whose 1s level the defect moves most, up or down. In, Ga and Zn count as bonded to O within 2.65, 2.35 and 2.5 Å, and to H within 2.45, 2.2 and 2.25, and H to O within 1.3.", "film's_making": "The film is modelled by 7 cubic, periodic and stoichiometric cells of 156 atoms, with no surface and no hydrogen of their own. A learned potential cooled each from a melt, at 10 K/ps from 1,900 to 700 K, at no pressure. 1 more of this film's cells was dropped for beginning to crystallise. r²SCAN relaxed the cells to zero pressure, though a cube keeps a shear stress of about 1 GPa, and aged them: it put a vacancy (neutral, and +2) or a proton at each O, or a hydride beside each metal atom, relaxed, undid that and relaxed again, and kept any form that was over 0.04 eV lower with no O–O or metal–metal bond. A wider search can still find lower ones. A sputtered or ALD film isn't made so, and its structure may differ.", "known_errors": "Against PySCF's r²SCAN with all electrons in 11 small molecules, the gradients at In, Ga and Zn were on average 10 to 12% too small with the usual potentials, and 2 to 4% with semicore ones, which free the next s and p shells. With either they were about 4% too small at O, and 3% too large at H. In four cells of amorphous InGaZnO₄, semicore potentials raised In's by 10%, Ga's by 9% and Zn's by 4%. No value here is corrected for that. In five defects' cells with the usual potentials, a cutoff of 600 eV or four k-points moved an element's in r²SCAN by under 1% on average. No larger cell was tried, and no second code has repeated a film.", "lab_check": "Against seven measured couplings of Zn, Ga and O in crystalline oxides and hydroxides, r²SCAN's median miss was 20%, which misses our bar of 15%, LAK's 20% and HSE06's 18%. r²SCAN's were 20 to 26% too small at three Ga, 43% at the one Zn, and up to 17% too large at three O. With semicore potentials, which we tried afterwards, its median miss was 18%. We found none at In or H, or in a film.", "series": "Quadrupole couplings: added H atoms in amorphous In–Zn oxide (In:Zn = 1:2)", "cell": {"name": "cell 2, site 115", "atoms_with_no_defect": "In24 Zn48 O84", "side_Å": 12.53, "film's_density_g/cm³": 6.17}, "charge": "−1", "hydrogen_is": "a hydroxyl", "atoms_within_4_Å_of_the_defect_or_described_below,_by_their_numbers_in_this_cell,_xyz_in_Å": "H 156: 0.00 0.00 0.00; O 130: -0.79 -0.55 -0.18; O 83: 1.06 1.33 0.38; Zn 70: -0.72 2.31 0.37; Zn 61: -1.36 -1.70 1.28; In 15: 0.76 0.28 2.42; O 147: 0.08 -0.40 -2.53; In 17: 1.58 1.02 -1.77; In 5: -0.10 -2.28 -1.59; In 11: -1.75 0.69 -2.09; O 127: -1.01 1.49 2.30; O 114: -0.31 2.33 -1.83; O 92: 0.29 -1.86 2.36; O 139: -2.62 1.64 -0.17; O 141: 2.61 -0.58 1.60; O 91: -1.61 -3.07 -0.11; O 75: 1.37 -3.17 -0.43; O 115: 2.82 -0.82 -1.92; Zn 52: -2.94 0.95 1.68; In 8: 3.07 1.64 1.01; O 138: -2.91 -0.94 2.13; In 6: 3.14 -2.16 -0.21; O 145: -2.56 -1.38 -2.56; In 7: 1.16 -3.71 -3.97", "about_this_form": ["A wider search in r²SCAN has since found a lower form at this site and charge.", "In r²SCAN this form's highest filled level lies over the conduction edge or within 0.3 eV of it, so in a larger cell the band may take its electrons.", "Its H is bonded as at charge +1, and metals nearby trap the two further electrons. Except in Ga-rich films with no In, such forms nearly always lie over their site's form at +1 in HSE06, even with the Fermi level at the conduction edge.", "The film doesn't go back once this defect is undone, so its changes include a lasting rearrangement."], "nuclei": [{"nucleus": "²H of atom 156", "is": "a hydroxyl's H", "neighbours_(and_how_many_O_each_metal_has)": "nearest O at 0.976 and 1.74 Å; its O has Zn at 1.94 Å (4 O), In at 2.33 Å (4 O), In at 2.47 Å (7 O)", "C_Q_MHz": {"r²SCAN": 0.246, "LAK": 0.245, "HSE06": 0.248}, "η": {"r²SCAN": 0.06, "LAK": 0.07, "HSE06": 0.06}}, {"nucleus": "¹⁷O of atom 130", "is": "a hydroxyl's O", "neighbours_(and_how_many_O_each_metal_has)": "Zn at 1.94 Å (4 O), In at 2.33 Å (4 O), In at 2.47 Å (7 O); H at 0.976 Å", "from_the_defect_Å": 0.98, "in_the_perfect_film": "In at 2.08 Å (5 O), Zn at 2.10 Å (4 O), In at 2.18 Å (6 O), In at 2.40 Å (6 O)", "moved_from_there_Å": 0.65, "in_the_perfect_film_in_r²SCAN": {"C_Q_MHz": 2.65, "η": 0.45}, "C_Q_MHz": {"r²SCAN": -5.64, "LAK": -5.99, "HSE06": -5.66}, "η": {"r²SCAN": 0.3, "LAK": 0.25, "HSE06": 0.32}}, {"nucleus": "¹¹⁵In of atom 7", "is": "a metal with a share of the trapped electrons", "neighbours": "O at 2.14, 2.19, 2.31 and 2.33 Å; nearest metal Zn at 2.87 Å", "from_the_defect_Å": 5.55, "in_the_perfect_film": "O at 2.08, 2.13, 2.14, 2.20 and 2.24 Å; nearest metal Zn at 2.88 Å", "moved_from_there_Å": 0.34, "s_electrons_gained_in_r²SCAN": 0.11, "in_the_perfect_film_in_r²SCAN": {"C_Q_MHz": 188, "η": 0.81}, "C_Q_MHz": {"r²SCAN": 209, "LAK": 214, "HSE06": 223}, "η": {"r²SCAN": 0.31, "LAK": 0.4, "HSE06": 0.32}}, {"nucleus": "¹¹⁵In of atom 5", "is": "a metal with a share of the trapped electrons", "neighbours": "O at 2.07, 2.11, 2.26 and 2.33 Å; nearest metal In at 3.05 Å", "from_the_defect_Å": 2.78, "in_the_perfect_film": "O at 2.03, 2.04, 2.08, 2.22 and 2.35 Å; nearest metal Zn at 2.86 Å", "moved_from_there_Å": 0.42, "s_electrons_gained_in_r²SCAN": 0.07, "in_the_perfect_film_in_r²SCAN": {"C_Q_MHz": 259, "η": 0.47}, "C_Q_MHz": {"r²SCAN": -224, "LAK": 225, "HSE06": 233}, "η": {"r²SCAN": 0.95, "LAK": 0.88, "HSE06": 0.97}}], "other_atoms_within_4_Å": {"columns": "the atom (and its neighbours), its distance from the defect in Å, C_Q in MHz in the perfect film in r²SCAN, the same here in r²SCAN, LAK and HSE06, and η here in r²SCAN", "rows": ["O 83 (In3Zn) 1.74 3.28 2.75 2.48 2.99 0.12", "Zn 70 (5 O) 2.45 15.6 -13.2 -13.4 -13.5 0.78", "Zn 61 (4 O) 2.52 -17.8 13.0 13.3 13.2 0.96", "In 15 (6 O) 2.55 106 -137 -137 -146 0.78", "O 147 (In3Zn, was In2Zn2) 2.56 2.85 1.81 1.70 1.75 0.81", "In 17 (6 O) 2.58 -221 -131 -129 -137 0.78", "In 11 (7 O, was 6 O) 2.81 -147 163 162 172 0.76", "O 127 (InZn3) 2.93 3.03 2.83 2.67 2.97 0.55", "O 114 (In3Zn2) 2.98 -1.95 -2.03 -1.90 -2.19 0.37", "O 92 (In2Zn2) 3.02 6.34 6.51 6.18 6.74 0.13", "O 139 (In2Zn2) 3.10 2.84 3.19 2.90 3.42 0.09", "O 141 (In4) 3.11 4.49 4.14 3.86 4.42 0.14", "O 91 (InZn3) 3.47 1.81 -3.03 -2.85 -3.12 0.48", "O 75 (In2Zn) 3.47 3.82 4.45 4.11 4.75 0.28", "O 115 (In3Zn) 3.51 2.19 2.20 2.13 2.20 0.60", "Zn 52 (4 O) 3.52 16.4 13.8 14.1 14.3 0.70", "In 8 (6 O) 3.63 -172 -144 -143 -149 0.30", "O 138 (InZn2) 3.73 4.17 3.82 3.48 4.03 0.56", "In 6 (6 O) 3.82 255 297 296 314 0.87", "O 145 (In2Zn2) 3.88 -2.04 -1.19 -1.06 -1.38 0.69"]}, "run_times": ["r²SCAN ground state, with core levels and field gradients, in VASP, 2 runs (156 to 157 atoms): 408 to 508 s each on 16 vCPUs (AMD EPYC, Intel Xeon).", "LAK ground state, with core levels and field gradients, in VASP (157 atoms): 700 s on 16 vCPUs (Intel Xeon).", "HSE06 ground state, with core levels and field gradients, in VASP (157 atoms): 2,744 s on 16 vCPUs (AMD EPYC)."]}